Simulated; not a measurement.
{"material": "HfZn₂ on ZnO(0001)", "family": "contacts to zinc oxide and gallium oxide", "design": {"semiconductor": "ZnO", "face": "(0001)", "contact": "HfZn2"}, "name": "HfZn₂ on ZnO(0001)", "semiconductor": "ZnO", "semiconductor_face": "(0001)", "contact": "HfZn2", "contact_structure": "relaxed from COD 7221109", "contact_space_group": "Fd-3m", "spin": "none, so any magnetic order is left out", "terminating_element": null, "segregated_element": null, "method": "Periodic cells of alternating semiconductor and contact, each with two interfaces and its own orientation of the contact, which takes the strain. The learned potential PET-MAD chose each cell's endings and arrangement. Our DFT code then relaxed all but the semiconductor's middle in r²SCAN (PAW, 480 eV). A barrier joins r²SCAN's Fermi level to the bulk's HSE06 band edges through the electrostatic potential in that middle, with spin–orbit coupling in the valence edge. It is the named face's, and the interface energy is the mean of that face's and the opposite one's. The interface energy is against the bulk semiconductor and the strained contact, whose strain energy is the learned potential's, at the chemical potentials given, which are in the middle of any range that is left free, and against the pure element for any added atoms. That with no reservoir has each cell at the potentials that favour it least, of those that the two crystals allow. A relaxation has settled once its forces are under 0.12 eV/Å and the next step promises under 0.03 eV, or once they are under 0.35 eV/Å and two steps have gained under 0.03 eV.", "check_against_measurements": {"summary": "This method failed its comparison with measurements on such contacts. Against published electron barriers of 28 contacts on ZnO and β-Ga₂O₃, it was 0.57 eV off (root mean square), and 0.28 eV too low on average. The difference between two contacts was 0.75 eV off, which is worse than the 0.25 eV of predicting none, as it makes barriers vary with the metal far more than measured ones do. Compounds and interface energies are unchecked. That comparison came before the search was made to favour stoichiometric faces, and a rerun of most of its cases was still worse than predicting none. The calculated gaps of ZnO and β-Ga₂O₃ are only 2.50 and 4.19 eV, against a measured 3.35 (as quoted in Allen's thesis, University of Canterbury, 2008) and 4.88 (as quoted by Mock et al., Physical Review B 96, 245205, 2017), so hole barriers are probably too low. So these values are this method's, and aren't known to be a real contact's.", "properties": {}}, "notes": ["on this polar face the barrier is rough, as the potential's slope in the semiconductor's middle is followed in a straight line to the face", "every interface is clean and at 0 K; the search lets the outer 3 to 4 Å of each crystal mix, which for a reactive metal can take up most or all of the contact, as that may be only 11 Å thick", "the search is short and can miss the lowest arrangement, and the barriers have no image lowering or band bending", "the k-mesh is shifted to leave out the zone's centre, so states at a band's very edge aren't sampled; a negative barrier means that the Fermi level lies in the band, and its size is rough", "VASP supplied the band edges' small steps from the k-mesh to the true extrema, and the spin–orbit shift", "in choosing the cells, any more or less O than a stoichiometric face has was priced at whichever end of the semiconductor's range of chemical potentials favours it least", "the search could add or remove outer atoms, so the element that meets the contact needn't be the one that usually ends this face"], "caution": "Some of these results are doubtful; see the notes after them.", "electron_barrier_eV": -0.89, "hole_barrier_eV": 3.39, "hse06_band_gap_eV": 2.5, "interface_energy_J_per_m2": -1.4, "interface_energy_with_no_reservoir_J_per_m2": -0.94, "values_are": "means over the cells", "cells_without_a_result": 0, "barrier_standard_error_eV": 0.27, "barrier_standard_error_is": "from the 0.27 eV by which such a contact's cells usually scatter", "chemical_potentials_against_the_elements_eV": {"Zn": -0.19, "O": -3.08, "Hf": -0.38}, "cells": [{"contact_face": "(111)", "contact_strains_percent": [-3.9, -3.9], "area_angstrom2": 63.6, "formula": "Hf24O72Zn101", "electron_barrier_eV": -0.89, "hole_barrier_eV": 3.39, "interface_energy_J_per_m2": -1.4, "rough_electron_barrier_at_the_opposite_face_eV": -0.28, "depth_of_the_deepest_atom_whose_bonding_differs_from_the_bulks_angstrom": 5.4, "k_mesh": [4, 4, 1], "largest_force_eV_per_angstrom": 0.072, "relaxation_settled": true, "thickest_mixed_layer_angstrom": 2.8, "contact_atoms": 62, "contact_atoms_over_3.6_angstrom_from_the_semiconductors": 33, "structure_from_the_learned_potential": {"lattice_angstrom": [[-1.619, 8.415, 0.0], [-6.478, -5.61, 0.0], [-1.987, -4.576, 41.024]], "species": ["Zn", "Zn", "Zn", "Zn", "Zn", "Zn", "Zn", "Zn", "Zn", "Hf", "Hf", "Zn", "O", "Hf", "O", "O", "Hf", "Hf", "Zn", "O", "O", "Zn", "Zn", "Hf", "O", "O", "O", "Zn", "Zn", "Zn", "Zn", "Zn", "Zn", "O", "O", "O", "O", "O", "O", "O", "Zn", "Zn", "Zn", "Zn", "Zn", "Zn", "Zn", "O", "O", "O", "O", "O", "O", "O", "Zn", "Zn", "Zn", "Zn", "Zn", "Zn", "Zn", "O", "O", "O", "O", "O", "O", "O", "Zn", "Zn", "Zn", "Zn", "Zn", "Zn", "Zn", "O", "O", "O", "O", "O", "O", "O", "Zn", "Zn", "Zn", "Zn", "Zn", "Zn", "Zn", "O", "O", "O", "O", "O", "O", "O", "Zn", "Zn", "Zn", "Zn", "Zn", "Zn", "Zn", "O", "O", "O", "O", "O", "O", "O", "Zn", "Zn", "Zn", "Zn", "Zn", "Zn", "Zn", "Zn", "Zn", "Zn", "Zn", "O", "O", "O", "O", "O", "Zn", "O", "Zn", "O", "Zn", "Zn", "Zn", "O", "Zn", "O", "O", "O", "Zn", "Zn", "O", "O", "Zn", "Zn", "O", "Hf", "O", "O", "O", "O", "Hf", "O", "O", "O", "Hf", "Hf", "O", "Hf", "Zn", "Hf", "Zn", "Zn", "Zn", "Zn", "Zn", "Zn", "Zn", "Zn", "Zn", "Zn", "Hf", "Hf", "Hf", "Zn", "Zn", "Zn", "Hf", "Hf", "Hf", "Zn", "Zn", "Zn", "Zn", "Zn", "Zn", "Zn", "Zn", "Zn", "Hf", "Hf", "Hf", "Zn", "Zn", "Zn", "Hf", "Hf", "Hf"], "cartesian_positions_angstrom": [[-2.586, 6.005, -15.829], [-2.585, -0.589, -15.806], [-5.769, 3.18, -15.75], [-0.964, 4.074, -15.754], [-3.418, -2.894, -15.749], [-5.839, -3.396, -15.635], [-1.732, 1.728, -15.638], [-4.166, 1.244, -15.621], [-6.633, 0.826, -15.605], [-3.239, 3.718, -14.105], [-5.277, -1.181, -13.852], [-5.476, 1.854, -13.628], [-3.032, 5.628, -13.477], [-2.411, 0.634, -12.866], [-3.5, -1.04, -12.855], [-0.622, -0.233, -12.741], [-5.572, -4.446, -12.632], [-1.326, 6.23, -12.601], [-4.509, 5.435, -12.143], [-5.287, -2.5, -12.161], [-5.901, -0.093, -12.057], [-1.569, 3.165, -11.999], [-4.469, 2.928, -11.803], [-4.575, -0.962, -10.791], [-2.937, 0.256, -10.768], [-5.544, -4.658, -10.669], [-1.475, 6.528, -10.602], [-6.259, 2.1, -10.094], [-1.734, -1.448, -10.079], [-1.574, 4.527, -10.003], [-0.444, 2.136, -10.002], [-3.235, 2.167, -9.934], [-4.479, 4.56, -9.925], [-4.868, -0.967, -8.715], [-1.616, -0.956, -8.183], [-6.452, 1.889, -8.153], [-6.538, -3.703, -8.101], [-1.605, 4.688, -8.065], [-4.852, 4.673, -8.039], [-3.238, 1.854, -8.021], [-6.417, 0.011, -7.594], [-4.885, -2.776, -7.599], [-3.251, -0.049, -7.587], [-0.002, 0.004, -7.538], [-4.875, 2.794, -7.402], [-3.214, 5.631, -7.408], [-1.646, 2.824, -7.371], [-4.861, -2.777, -5.627], [-6.446, -0.008, -5.626], [-3.261, -0.024, -5.621], [-4.87, 2.805, -5.47], [-0.003, -0.0, -5.568], [-1.62, 2.804, -5.445], [-3.232, 5.622, -5.479], [-6.446, -3.746, -4.899], [-1.589, 4.695, -4.887], [-4.86, -0.941, -4.894], [-6.501, 1.847, -4.897], [-1.629, -0.904, -4.894], [-3.25, 1.835, -4.888], [-4.879, 4.694, -4.894], [-6.478, -3.74, -2.929], [-1.619, 4.675, -2.929], [-4.858, -0.935, -2.929], [-6.478, 1.87, -2.929], [-1.619, -0.935, -2.929], [-3.239, 1.87, -2.929], [-4.858, 4.675, -2.929], [-4.858, -2.805, -2.296], [-6.478, 0.0, -2.296], [-3.239, 0.0, -2.296], [-4.858, 2.805, -2.296], [0.0, 0.0, -2.296], [-1.619, 2.805, -2.296], [-3.239, 5.61, -2.296], [-4.858, -2.805, -0.316], [-6.478, 0.0, -0.316], [-3.239, 0.0, -0.316], [-4.858, 2.805, -0.316], [0.0, 0.0, -0.316], [-1.619, 2.805, -0.316], [-3.239, 5.61, -0.316], [-6.478, -3.74, 0.316], [-1.619, 4.675, 0.316], [-4.858, -0.935, 0.316], [-6.478, 1.87, 0.316], [-1.619, -0.935, 0.316], [-3.239, 1.87, 0.316], [-4.858, 4.675, 0.316], [-6.478, -3.74, 2.296], [-1.619, 4.675, 2.296], [-4.858, -0.935, 2.296], [-6.478, 1.87, 2.296], [-1.619, -0.935, 2.296], [-3.239, 1.87, 2.296], [-4.858, 4.675, 2.296], [-4.858, -2.805, 2.929], [-6.478, 0.0, 2.929], [-3.239, 0.0, 2.929], [-4.858, 2.805, 2.929], [0.0, 0.0, 2.929], [-1.619, 2.805, 2.929], [-3.239, 5.61, 2.929], [-4.864, -2.8, 5.044], [-6.476, -0.016, 4.973], [-3.256, 0.028, 4.901], [-4.847, 2.806, 4.964], [-0.014, -0.007, 4.922], [-1.64, 2.811, 4.923], [-3.216, 5.582, 4.891], [-6.546, -3.751, 5.508], [-1.617, 4.647, 5.565], [-4.842, -0.896, 5.487], [-6.48, 1.87, 5.5], [-1.647, -0.954, 5.632], [-3.222, 1.88, 5.584], [-4.828, 4.671, 5.389], [-2.929, -0.199, 7.688], [-3.291, 5.923, 7.68], [-4.856, -2.825, 7.803], [-0.162, -0.041, 7.736], [-3.182, 1.766, 7.614], [-6.496, 1.93, 7.522], [-1.758, 4.641, 7.585], [-4.87, -0.864, 7.933], [-6.531, -3.706, 7.559], [-6.71, 0.094, 8.12], [-4.809, 4.657, 8.116], [-4.814, 2.615, 8.245], [-1.415, -0.872, 8.934], [-1.652, 2.79, 8.376], [-4.941, -0.771, 9.97], [-4.813, 4.648, 10.152], [-6.728, 0.07, 10.156], [-1.497, -0.748, 10.775], [-4.836, 2.681, 10.32], [-1.628, 2.762, 10.423], [-4.747, -2.632, 10.707], [-6.421, 1.816, 11.033], [-1.811, 4.726, 10.918], [-3.428, -0.136, 11.059], [-3.582, 5.72, 11.243], [-3.247, 1.849, 11.212], [-6.458, -3.455, 11.403], [-6.413, -5.474, 11.628], [-3.668, -1.812, 12.444], [-6.523, 1.116, 12.947], [-1.616, 4.399, 12.853], [-5.626, -2.507, 13.145], [-3.243, 2.194, 13.235], [-1.703, 7.761, 13.636], [-2.047, -0.874, 13.44], [-4.39, -0.342, 13.7], [-4.908, 5.014, 13.692], [-6.416, -0.698, 13.88], [-3.191, 4.048, 14.04], [-0.631, 1.173, 14.311], [-2.826, 0.709, 14.595], [-5.635, 2.162, 14.611], [-5.114, -3.715, 14.82], [-1.676, 5.715, 15.767], [-6.45, -1.865, 16.664], [-2.358, 3.266, 16.67], [-4.772, 2.826, 16.716], [-5.629, 0.486, 16.716], [-4.014, -1.428, 16.702], [-4.034, 5.158, 16.833], [-7.245, 2.348, 16.776], [-1.604, -0.969, 16.826], [-0.788, 1.408, 16.852], [-4.837, -3.737, 18.226], [-1.585, 5.604, 18.507], [-3.19, 0.886, 18.184], [-3.723, 3.709, 18.876], [-5.37, -0.952, 18.844], [-0.502, -0.023, 18.922], [-1.053, 2.784, 19.448], [-2.682, -1.89, 19.49], [-5.873, 1.871, 19.413], [-2.665, 4.65, 21.066], [-4.283, -0.013, 21.0], [-5.899, -4.687, 21.032], [-5.093, 4.188, 21.023], [-6.702, -0.484, 21.045], [-1.856, 0.455, 21.031], [-3.468, 2.322, 21.022], [-5.1, -2.356, 21.022], [-1.851, 7.002, 21.063], [-1.048, 2.779, 22.657], [-2.672, -1.901, 22.627], [-5.893, 1.869, 22.609], [-4.836, -3.733, 23.181], [-1.598, 5.598, 23.18], [-3.178, 0.914, 23.161], [-3.727, 3.742, 23.803], [-5.366, -0.952, 23.758], [-0.515, -0.036, 23.763]]}, "structure_relaxed_in_r2scan": {"lattice_angstrom": [[-1.619, 8.415, 0.0], [-6.478, -5.61, 0.0], [-2.114, -4.557, 41.148]], "species": ["Zn", "Zn", "Zn", "Zn", "Zn", "Zn", "Zn", "Zn", "Zn", "Hf", "Hf", "Zn", "O", "Hf", "O", "O", "Hf", "Hf", "Zn", "O", "O", "Zn", "Zn", "Hf", "O", "O", "O", "Zn", "Zn", "Zn", "Zn", "Zn", "Zn", "O", "O", "O", "O", "O", "O", "O", "Zn", "Zn", "Zn", "Zn", "Zn", "Zn", "Zn", "O", "O", "O", "O", "O", "O", "O", "Zn", "Zn", "Zn", "Zn", "Zn", "Zn", "Zn", "O", "O", "O", "O", "O", "O", "O", "Zn", "Zn", "Zn", "Zn", "Zn", "Zn", "Zn", "O", "O", "O", "O", "O", "O", "O", "Zn", "Zn", "Zn", "Zn", "Zn", "Zn", "Zn", "O", "O", "O", "O", "O", "O", "O", "Zn", "Zn", "Zn", "Zn", "Zn", "Zn", "Zn", "O", "O", "O", "O", "O", "O", "O", "Zn", "Zn", "Zn", "Zn", "Zn", "Zn", "Zn", "Zn", "Zn", "Zn", "Zn", "O", "O", "O", "O", "O", "Zn", "O", "Zn", "O", "Zn", "Zn", "Zn", "O", "Zn", "O", "O", "O", "Zn", "Zn", "O", "O", "Zn", "Zn", "O", "Hf", "O", "O", "O", "O", "Hf", "O", "O", "O", "Hf", "Hf", "O", "Hf", "Zn", "Hf", "Zn", "Zn", "Zn", "Zn", "Zn", "Zn", "Zn", "Zn", "Zn", "Zn", "Hf", "Hf", "Hf", "Zn", "Zn", "Zn", "Hf", "Hf", "Hf", "Zn", "Zn", "Zn", "Zn", "Zn", "Zn", "Zn", "Zn", "Zn", "Hf", "Hf", "Hf", "Zn", "Zn", "Zn", "Hf", "Hf", "Hf"], "cartesian_positions_angstrom": [[-2.436, 5.986, -15.841], [-2.457, -0.578, -15.817], [-5.649, 3.174, -15.697], [-0.801, 4.07, -15.792], [-3.252, -2.907, -15.854], [-5.683, -3.389, -15.649], [-1.6, 1.736, -15.629], [-4.048, 1.277, -15.593], [-6.498, 0.829, -15.667], [-3.076, 3.709, -14.1], [-5.046, -1.172, -13.961], [-5.373, 1.909, -13.54], [-2.885, 5.625, -13.468], [-2.333, 0.694, -12.753], [-3.175, -1.007, -13.292], [-0.498, -0.107, -12.718], [-5.442, -4.373, -12.521], [-1.264, 6.352, -12.576], [-4.477, 5.566, -12.214], [-5.054, -2.352, -12.146], [-5.784, 0.032, -12.433], [-1.463, 3.166, -11.86], [-4.263, 3.06, -11.777], [-4.886, -0.837, -10.673], [-3.142, 0.147, -10.874], [-5.206, -4.531, -10.546], [-1.658, 6.675, -10.633], [-6.181, 1.951, -10.094], [-1.955, -1.524, -10.093], [-1.354, 4.703, -10.02], [-0.481, 1.925, -10.014], [-3.246, 2.074, -9.93], [-4.842, 4.639, -9.99], [-4.912, -0.993, -8.585], [-1.707, -0.989, -8.218], [-6.515, 1.879, -8.131], [-6.598, -3.756, -8.111], [-1.666, 4.683, -8.1], [-4.92, 4.645, -8.058], [-3.287, 1.826, -8.017], [-6.475, 0.003, -7.577], [-4.953, -2.821, -7.579], [-3.309, -0.075, -7.557], [-0.078, -0.053, -7.556], [-4.924, 2.776, -7.417], [-3.286, 5.595, -7.443], [-1.689, 2.822, -7.407], [-4.898, -2.794, -5.613], [-6.48, -0.019, -5.613], [-3.291, -0.036, -5.598], [-4.896, 2.797, -5.475], [-0.041, -0.017, -5.574], [-1.649, 2.798, -5.471], [-3.264, 5.606, -5.503], [-6.489, -3.762, -4.904], [-1.625, 4.684, -4.892], [-4.893, -0.953, -4.89], [-6.529, 1.845, -4.902], [-1.658, -0.927, -4.895], [-3.275, 1.833, -4.893], [-4.906, 4.684, -4.896], [-6.478, -3.74, -2.929], [-1.619, 4.675, -2.929], [-4.858, -0.935, -2.929], [-6.478, 1.87, -2.929], [-1.619, -0.935, -2.929], [-3.239, 1.87, -2.929], [-4.858, 4.675, -2.929], [-4.858, -2.805, -2.296], [-6.478, 0.0, -2.296], [-3.239, 0.0, -2.296], [-4.858, 2.805, -2.296], [0.0, 0.0, -2.296], [-1.619, 2.805, -2.296], [-3.239, 5.61, -2.296], [-4.858, -2.805, -0.316], [-6.478, 0.0, -0.316], [-3.239, 0.0, -0.316], [-4.858, 2.805, -0.316], [0.0, 0.0, -0.316], [-1.619, 2.805, -0.316], [-3.239, 5.61, -0.316], [-6.478, -3.74, 0.316], [-1.619, 4.675, 0.316], [-4.858, -0.935, 0.316], [-6.478, 1.87, 0.316], [-1.619, -0.935, 0.316], [-3.239, 1.87, 0.316], [-4.858, 4.675, 0.316], [-6.478, -3.74, 2.296], [-1.619, 4.675, 2.296], [-4.858, -0.935, 2.296], [-6.478, 1.87, 2.296], [-1.619, -0.935, 2.296], [-3.239, 1.87, 2.296], [-4.858, 4.675, 2.296], [-4.858, -2.805, 2.929], [-6.478, 0.0, 2.929], [-3.239, 0.0, 2.929], [-4.858, 2.805, 2.929], [0.0, 0.0, 2.929], [-1.619, 2.805, 2.929], [-3.239, 5.61, 2.929], [-4.87, -2.8, 5.017], [-6.484, -0.018, 4.953], [-3.269, 0.02, 4.895], [-4.858, 2.797, 4.948], [-0.039, -0.022, 4.927], [-1.636, 2.79, 4.912], [-3.223, 5.554, 4.883], [-6.537, -3.762, 5.528], [-1.611, 4.626, 5.563], [-4.856, -0.9, 5.528], [-6.494, 1.867, 5.511], [-1.661, -0.984, 5.645], [-3.23, 1.875, 5.579], [-4.847, 4.663, 5.385], [-2.914, -0.195, 7.68], [-3.273, 5.912, 7.685], [-4.852, -2.845, 7.888], [-0.012, 0.012, 7.909], [-3.158, 1.761, 7.595], [-6.453, 1.905, 7.528], [-1.749, 4.641, 7.573], [-4.832, -0.886, 7.914], [-6.53, -3.7, 7.577], [-6.678, 0.054, 8.126], [-4.785, 4.654, 8.121], [-4.776, 2.603, 8.272], [-1.397, -0.858, 8.887], [-1.66, 2.804, 8.4], [-4.904, -0.763, 9.972], [-4.769, 4.65, 10.166], [-6.72, 0.038, 10.145], [-1.519, -0.763, 10.739], [-4.804, 2.681, 10.33], [-1.622, 2.728, 10.433], [-4.708, -2.632, 10.719], [-6.396, 1.796, 10.992], [-1.789, 4.692, 10.948], [-3.401, -0.142, 11.096], [-3.551, 5.732, 11.289], [-3.24, 1.845, 11.259], [-6.434, -3.439, 11.388], [-6.418, -5.491, 11.57], [-3.655, -1.835, 12.477], [-6.498, 1.101, 12.884], [-1.604, 4.354, 12.875], [-5.636, -2.487, 13.144], [-3.279, 2.203, 13.297], [-1.7, 7.765, 13.519], [-2.045, -0.912, 13.51], [-4.373, -0.359, 13.717], [-4.947, 4.97, 13.717], [-6.412, -0.662, 13.885], [-3.184, 4.07, 14.07], [-0.628, 1.155, 14.222], [-2.824, 0.702, 14.587], [-5.726, 2.116, 14.695], [-5.194, -3.721, 14.787], [-1.668, 5.782, 15.753], [-6.438, -1.843, 16.653], [-2.336, 3.277, 16.702], [-4.758, 2.856, 16.754], [-5.597, 0.501, 16.693], [-4.009, -1.419, 16.772], [-3.998, 5.187, 16.842], [-7.235, 2.363, 16.877], [-1.595, -0.922, 16.873], [-0.77, 1.436, 16.888], [-4.836, -3.716, 18.236], [-1.554, 5.652, 18.537], [-3.172, 0.897, 18.219], [-3.701, 3.746, 18.906], [-5.362, -0.925, 18.882], [-0.497, 0.023, 18.985], [-1.046, 2.819, 19.541], [-2.693, -1.869, 19.555], [-5.848, 1.918, 19.482], [-2.652, 4.681, 21.126], [-4.27, 0.017, 21.062], [-5.886, -4.657, 21.114], [-5.078, 4.208, 21.112], [-6.688, -0.45, 21.101], [-1.844, 0.477, 21.11], [-3.46, 2.352, 21.096], [-5.083, -2.324, 21.104], [-1.835, 7.03, 21.121], [-1.046, 2.815, 22.693], [-2.656, -1.883, 22.706], [-5.867, 1.894, 22.704], [-4.836, -3.684, 23.282], [-1.596, 5.614, 23.27], [-3.171, 0.927, 23.237], [-3.714, 3.78, 23.95], [-5.366, -0.931, 23.856], [-0.488, 0.006, 23.852]]}}], "notes_on_the_results": {"notes": ["in cell 1 one or more of the contact's atoms have at least four O neighbours, as in their oxide, which the mixed layer's thickness can miss; the barrier is that of this reacted interface", "at electron barriers under 0.37 eV the Fermi level is inside r²SCAN's own conduction band, whose electrons may hold the barrier up", "in its cell the two crystals have mixed, so the interface isn't abrupt: the barrier there is that of the mixed layer found, and not of the contact's own crystal and face, and the interface energy includes the heat of that reaction, as far as this thin cell and short search let it go", "the search could add or remove atoms at the chemical potentials given, as if from a reservoir, and the interface energy includes what that gained; had the two crystals been their only source, with pure elements left over, the same cells would give −0.94 J/m², or less if those elements reacted in turn"]}, "run_times": ["structure search with the learned potential PET-MAD (197 atoms): 1,503 s on 16 vCPUs (AMD EPYC).", "r²SCAN relaxation in our DFT code (197 atoms): 1,103 s on 16 vCPUs (Intel Xeon).", "r²SCAN single point in our DFT code (197 atoms): 557 s on 60 vCPUs (AMD EPYC)."]}